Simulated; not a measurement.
{"formula": "C8H10Cl2MnN4O2", "space_group": "C2/c", "property": "surface energy and band edges", "of": {"face": "(0 1 0)", "termination": "2 Cl, with 2 H at 0.86 Å, MnC2H2O2 at 1.58 Å, C2H4N2 at 2.10 Å and 2 C at 2.95 Å beneath it as cut"}, "method": {"name": "r²SCAN+rVV10 on a slab, with HSE06 for the band edges that are marked so", "program": "dft"}, "notes": ["The cut isn't flat, but goes round some atoms.", "The cut breaks only long contacts, 5.5 H–Cl (2.27 Å) per nm², for the two new faces together.", "The slab is bare and stoichiometric. A learned potential (PET-OMat) chose its cut and starting positions, from which r²SCAN+rVV10 relaxed it, with its middle held.", "The remaining notes are on the crystal's structure and ground state.", "Without a U, the gap in r²SCAN+rVV10 of a compound with moments on an open d shell can be several times too narrow.", "r²SCAN+rVV10 can choose the wrong magnetic order, or give one to a crystal that really has none."], "caution": "Some of these results are doubtful; see the notes after them.", "structure": {"cell": {"a": 17.497, "b": 7.918, "c": 9.915, "beta": 123.67}, "sites": [["Mn", "4e", 0, 0.2191, 0.25], ["C", "8f", 0.0443, 0.0375, 0.5632], ["C", "8f", 0.1612, 0.2192, 0.631], ["C", "8f", 0.1628, 0.0488, 0.8279], ["C", "8f", 0.206, 0.1691, 0.7914], ["O", "8f", 0.0774, 0.2726, 0.9482], ["N", "8f", 0.0815, 0.0165, 0.2139], ["N", "8f", 0.0806, 0.1524, 0.5159], ["H", "8f", 0.0757, 0.3571, 0.8754], ["H", "8f", 0.0803, 0.3383, 0.0338], ["H", "8f", 0.1894, 0.3132, 0.5907], ["H", "8f", 0.1939, 0.0023, 0.9504], ["H", "8f", 0.2273, 0.2804, 0.1163], ["Cl", "8f", 0.1146, 0.4212, 0.2806]], "relaxed_in": "r²SCAN+rVV10", "starting_structure": "a measured one from the Crystallography Open Database", "slab": {"atoms": 270, "thickness_A": 19.8, "surface_cell": {"a": 9.92, "b": 14.56, "gamma": 89.2}}}, "values": {"surface_energy_J_per_m2": null, "ionisation_energy_eV": null, "electron_affinity_eV": null}, "ground_state": {"method": "r²SCAN+rVV10", "program": "dft", "energy_above_hull_meV_per_atom": 200, "magnetic_order": "antiferromagnetic"}, "notes_on_the_results": {"notes": ["The slab, or the cell that it's set against, may not have kept the crystal's state of spins and orbitals, since the slab has under a quarter of that cell's gap. So its figures are unreliable, and none is given as a value.", "The remaining notes are on the crystal's structure and ground state.", "Its volume ends 6% smaller than in the measured structure from which it began. The calculation leaves out thermal and zero-point expansion."], "on_the_method": {"known_error": "None applies, since it gives no value."}}, "run_times": {"this_property": ["The learned potential PET-OMat, first guess at the structure, which DFT may not use (54 atoms): 14 s on 4 vCPUs (Intel Xeon).", "The learned potential PET-OMat, screening and relaxations of candidate slabs, 8 runs: from 9 s (at most 96 atoms) to 26 min (at most 200 atoms, 13 faces) on 16 vCPUs (AMD EPYC), summing to 50 min.", "r²SCAN+rVV10 relaxation in a fixed cell, 8 runs (spin-polarised, cell with vacuum): from 1.9 min (162 atoms, 6 k-points, 7 steps) to 8.6 min (270 atoms, 6 k-points, 9 steps) on 16 vCPUs (AMD EPYC), summing to 34 min.", "r²SCAN+rVV10 single point, 15 runs (spin-polarised): from 26 s (108 atoms, 4 k-points, cell with vacuum) to 5.2 min (162 atoms, 9 k-points, cell with vacuum) on 16 vCPUs, summing to 23 min.", "r²SCAN+rVV10 single point with band energies, 5 runs (spin-polarised): from 9 s (54 atoms, 16 k-points, bands at 1 k-point) to 6.1 min (270 atoms, 6 k-points, bands at 14 k-points, cell with vacuum) on 16 vCPUs (AMD EPYC), summing to 17 min.", "HSE06 single point with band energies (54 atoms, 16 k-points, bands at 2 k-points, spin-polarised): 93 s on 16 vCPUs (AMD EPYC).", "HSE06 single point, 4 runs (4 k-points, spin-polarised, cell with vacuum): from 2.1 min (108 atoms) to 13 min (162 atoms) on 16 vCPUs (AMD EPYC), summing to 30 min.", "Together these used 42 vCPU-hours.", "These runs were for 4 cuts of its faces together."]}}